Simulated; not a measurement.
{"material": "R-3c Al₂O₃(0001) on Fm-3m Ir(111)", "what": "A dielectric film's permittivity, and the inverse capacitance of its ideal interface, calculated in r²SCAN+rVV10", "check_against_measurements": "The interface capacitance from this method failed its check against measurements, so it is only an ideal, abrupt interface's and shouldn't be taken for a real device's. On six measured capacitors it did worse than guessing, being about 60 m²/F too low for two of amorphous Al₂O₃, for which sapphire stood in, and from 7 too low to 9 too high for the others. The permittivities were far better than guessing, but also missed the bars that were set beforehand: the static one through a few crystals with soft modes, and the electronic one narrowly.", "cell": {"method": "Both lattices are from r²SCAN+rVV10 in VASP, and the electrode is strained to fit the film. This is the pair's smallest fit, whose faces needn't be those that would grow. The learned potential PET-MAD, with D3's dispersion, relaxed 32 placings and chose the endings and how the two lie. r²SCAN+rVV10 in our DFT code then relaxed the stack to 0.01 eV/Å, within any symmetry that it nearly had, and with the electrode's last 3 Å held where that potential left it. The DFT runs have no spin. It wasn't searched for unstable modes, and nothing tests whether the two would react.", "film": {"bulk_lattice_lengths_A": [4.749, 4.749, 12.952], "atoms": 50, "thickness_between_outer_atoms_A": 20.1, "plane_at_the_interface_before_relaxing": "1 Al"}, "electrode": {"bulk_lattice_lengths_A": [3.833, 3.833, 3.833], "atoms": 15, "thickness_between_outer_atoms_A": 8.7, "plane_at_the_interface_before_relaxing": "3 Ir", "strain_in_the_plane": "+1.2% and +1.2%"}, "shortest_distance_across": "2.47 Å, from the electrode's Ir to the film's O"}, "definitions": "The permittivity is along the film's normal. For a film of thickness t, 1/C per area is t/(ε ε₀) plus this one interface's inverse capacitance, and a capacitor's other interface adds its own. t counts from where the film would begin if all its atoms had the density of its middle, and each Å by which that plane is moved into the film adds 11.29/ε m²/F. A negative value only means that the film acts thinner than t. The added oxide thickness is the same quantity in Å of SiO₂. The electrode's imperfect screening is included. A small part of that, the Fermi level's rise within its bands, was worked out from its levels outside the program. Here t counts from 1.37 Å above the electrode's highest atom. Our DFT code's own output counts t from the input's dielectric_boundary, midway between the two sides, and lacks that small part, so it prints another value.", "with_relaxed_ions": {"method": "r²SCAN+rVV10, on 6×6 k-points with 0.15 eV of Gaussian smearing. A charged sheet over the film draws in 3×10¹² electrons per cm², and the values come from a straight line through the potential's change in the film. The ions relax in its field, at 0 K, with the film free along its normal and in shear but clamped in its plane. Constant forces cancel those that the first relaxation left.", "program": "Our DFT code (PAW, 500 eV)", "known_error": "The permittivity was a median of 4% from measurements at room temperature, on 39 crystals, but four of the five measured above 30 came out 18 to 110% too high. The inverse capacitance failed its check, and in trials on about 40 stacks a thicker film, a tighter relaxation or an electrode's finer k-mesh moved it by up to 0.8 m²/F, but for one that then fell into another structure.", "warnings": ["Some of these results are doubtful; see the notes after them."], "errors_from_the_lines_bend_and_any_leak_alone": {"permittivity": 0.2, "inverse_capacitance_m2_per_F": 0.2}, "static_permittivity": 11.3, "inverse_interface_capacitance_m2_per_F": -3.0, "added_oxide_thickness_A": -1.0, "notes_on_the_results": {"warnings": ["The gate stack's results may be inaccurate because the permittivity varies by 1.5% near the middle of the film. Use a thicker film of one material."]}}, "with_frozen_ions": {"method": "r²SCAN+rVV10, on 6×6 k-points with 0.15 eV of Gaussian smearing. A charged sheet over the film draws in 3×10¹² electrons per cm², and the values come from a straight line through the potential's change in the film. The ions are frozen.", "program": "Our DFT code (PAW, 500 eV)", "known_error": "The permittivity was 5% too high on average, against 36 measured crystals. This inverse capacitance wasn't compared with measurements. A k-mesh twice as fine moved it by up to 0.3 m²/F on ten electrodes. VASP repeated it within 0.5 on five of the six stacks that had a value in both codes.", "errors_from_the_lines_bend_and_any_leak_alone": {"permittivity": 0.006, "inverse_capacitance_m2_per_F": 0.08}, "electronic_permittivity": 3.09, "inverse_interface_capacitance_m2_per_F": -2.2, "added_oxide_thickness_A": -0.8}, "bulk_crystal": {"method": "The dielectric response of the film's bulk crystal in r²SCAN+rVV10, along the film's normal, at 0 K and in a fixed cell", "program": "our DFT code", "known_error": "Against measurements, the electronic value was 5% too high on average (41 crystals). The static one was a median of 5% off (43), but up to 60% too high where a mode is soft, and over three times too high in rutile.", "pressure_at_this_lattice_GPa": 0.8, "static_permittivity": 11.2, "electronic_permittivity": 3.08}, "structure": {"about": "As relaxed above. The first 50 atoms are the film's.", "cell_in_the_plane_A": [[4.749, 0.0], [-2.375, 4.113]], "symbols": "Al O O O Al Al O O O Al Al O O O Al Al O O O Al Al O O O Al Al O O O Al Al O O O Al Al O O O Al Al O O O Al Al O O O Al Ir Ir Ir Ir Ir Ir Ir Ir Ir Ir Ir Ir Ir Ir Ir", "positions_A": "0.00 0.00 36.78; 3.18 2.64 36.63; 0.87 1.44 36.63; 3.07 0.04 36.63; 0.00 2.74 35.76; 2.37 1.37 35.49; -0.74 1.46 34.49; 1.48 2.75 34.49; -0.74 4.02 34.49; 2.37 4.11 33.60; 0.00 2.74 33.16; 0.72 1.27 32.31; 0.92 4.11 32.31; 3.11 2.86 32.31; 2.37 1.37 31.47; -2.37 4.11 30.98; 1.65 0.11 30.14; 3.83 1.37 30.14; 1.65 2.63 30.14; 0.00 2.74 29.30; 2.37 1.37 28.82; 0.73 4.00 27.98; -1.46 2.74 27.98; 0.73 1.48 27.98; 2.37 4.11 27.14; 0.00 2.74 26.66; 1.65 2.85 25.82; -0.92 4.11 25.82; 4.02 1.26 25.82; 2.37 1.37 24.98; 0.00 0.00 24.50; 3.10 2.63 23.66; 0.92 1.37 23.66; 3.10 0.11 23.66; 0.00 2.74 22.82; 2.37 1.37 22.33; -0.72 1.48 21.50; 1.45 2.75 21.50; -0.73 4.00 21.50; 4.75 0.00 20.67; 0.00 2.74 20.18; 0.74 1.27 19.33; 3.28 0.01 19.33; 3.10 2.84 19.33; 2.37 1.37 18.35; 0.00 0.00 18.09; 1.57 0.09 17.19; 3.88 1.32 17.19; 1.67 2.71 17.19; 0.00 2.74 16.68; 0.00 0.00 6.00; 1.58 0.00 8.15; -1.58 2.74 10.35; 0.00 0.00 12.53; 1.54 0.08 14.72; 2.37 1.37 6.00; -0.79 1.37 8.15; 3.17 0.00 10.35; 2.37 1.37 12.52; 3.91 1.30 14.72; 0.00 2.74 6.00; 1.58 2.74 8.15; 0.79 1.37 10.35; 0.00 2.74 12.55; 1.67 2.74 14.72"}, "run_times": ["structure search with the learned potential PET-MAD and D3 (65 atoms): 165 s on 16 vCPUs (Intel Xeon).", "r²SCAN+rVV10 relaxation of the stack in our DFT code (65 atoms): 90 s on 16 vCPUs (AMD EPYC).", "r²SCAN+rVV10 gating of the stack with frozen ions in our DFT code (65 atoms): 109 s on 16 vCPUs (AMD EPYC).", "r²SCAN+rVV10 gating of the stack with relaxed ions in our DFT code (65 atoms): 336 s on 16 vCPUs (AMD EPYC).", "r²SCAN+rVV10 dielectric response of the bulk crystal in our DFT code (10 atoms): 32 s on 16 vCPUs (AMD EPYC)."]}